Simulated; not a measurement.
{"formula": "AgZnCoF6", "space_group": "Cc", "property": "refractive index and optical absorption", "method": {"name": "r²SCAN+U by independent particles, moved to HSE06's gap, without excitons, local fields, phonons or spin–orbit coupling", "program": "dft", "known_error": "We have no test on magnets, and in our tests on 54 other crystals with direct gaps over 1.2 eV, it missed the refractive index measured below the gap by 3% on average."}, "notes": ["HSE06 can hold up moments and open a false gap in a compound that is really a metal, as many with one d electron or a mixed valence are.", "The onsets share the error of HSE06's gap. In our tests on 44 magnetic insulators of 3d metals, HSE06 missed the measured gap, mostly an edge of absorption, by 0.7 eV on average, and was usually too wide.", "The remaining notes are on the crystal's structure and ground state.", "The crystal's structure is within 0.1 Å of space group P-31c.", "In our tests on five chlorides and bromides, the gap in r²SCAN with a U was up to 1.5 eV too narrow. We have tested no fluoride, whose gap may be several eV too narrow.", "r²SCAN+U can choose the wrong magnetic order, or give one to a crystal that really has none.", "With a U, an order of the d orbitals can distort a crystal far more than it really does."], "caution": "Some of these results are doubtful; see the notes after them.", "structure": {"cell": {"a": 5.291, "b": 9.178, "c": 9.91, "beta": 90.33}, "sites": [["Ag", "4a", 0, 0.0013, 0], ["Zn", "4a", 0.0037, 0.3358, 0.7499], ["Co", "4a", 0.001, 0.332, 0.25], ["F", "4a", 0.1289, 0.4933, 0.1416], ["F", "4a", 0.1734, 0.1866, 0.1451], ["F", "4a", 0.1965, 0.182, 0.6439], ["F", "4a", 0.3068, 0.3172, 0.3548], ["F", "4a", 0.3245, 0.3132, 0.8586], ["F", "4a", 0.3697, 0.0097, 0.8554]], "relaxed_in": "r²SCAN+U (U = 2.3 eV on Co)", "starting_structure": "a calculated one from the Alexandria database"}, "values": {"refractive_index_at_long_wavelengths": 1.85, "electronic_permittivity": 3.44, "refractive_index_at_589_nm": 1.47, "refractive_index_at_589_nm_by_polarisation": {"at 25° from c": 1.22, "along b": 1.64, "at 25° from a": 1.96}, "birefringence_at_long_wavelengths": 0.115, "birefringence_at_589_nm": 0.739, "abbe_number": null, "onset_of_direct_absorption_at_1_per_μm_eV": 1.87, "onset_above_band_gap_eV": 0.01, "onset_of_direct_absorption_at_10_per_μm_eV": 1.92, "direct_absorption_at_589_nm_per_μm": 34, "efficiency_of_an_ideal_solar_cell_0.5_μm_thick_by_direct_absorption_percent": 23.7}, "ground_state": {"method": "r²SCAN+U", "program": "dft", "energy_above_hull_meV_per_atom": 34, "magnetic_order": "antiferromagnetic"}, "notes_on_the_results": {"notes": ["Every transition is moved up by 1.31 eV, which makes the least direct gap 1.86 eV, as in HSE06. That is also its band gap.", "The transition across r²SCAN+U's least direct gap is weak: its Kane energy 2|p|²/m is 0.03 eV, as a mean over polarisations. No transition at that point up to 3.0 eV higher has a mean Kane energy of 1 eV. But absorption is strong just above that gap, so the transition across the least direct gap doesn't describe the edge.", "The polarisations' onsets lie close together: their spread, from where one reaches 1 per μm to where all do, is 0.05 eV.", "Up to 9 eV, the mean ε₂, smoothed by 0.1 eV, has 6 peaks, of which the lowest in energy and the most prominent are 5.9 at 2.0 eV, 0.95 at 3.6 eV, 0.88 at 4.4 eV and 1.6 at 8.1 eV.", "Light of 589 nm lies above the direct gap, so the index there is the real part of a complex one, which we haven't tested and which can change fast with the wavelength. The mean index doesn't rise from 656 nm to 486, where it is 3.08 and 0.76, so it has no Abbe number.", "Sunlight (AM1.5G) offers 18.1 mA/cm² above the band gap of 1.86 eV, of which a film 500 nm thick on a mirror, with no reflection at its front, absorbs 16.6. With only the radiative loss of a perfect absorber with that gap, a film's efficiency would be 23.7%. That is as uncertain as the absorption near the edge.", "The shift exceeds the gap that it corrects, so the strength of the absorption near the edge is uncertain. Where that absorption is strong, the index is uncertain too, even at long wavelengths. In a magnet one shift for all transitions is crude, and those within an ion's own shell, which colour many such crystals, are missing.", "The remaining notes are on the crystal's structure and ground state.", "The crystal's relaxation began in space group P-31c with 18 atoms in the primitive cell, and didn't keep that symmetry."]}, "run_times": {"this_property": ["HSE06 single point with band energies (36 atoms, 16 k-points, bands at 7 k-points, spin-polarised): 3.5 min on 32 vCPUs (Intel Xeon).", "r²SCAN+U single point with independent-particle optics (36 atoms, 90 k-points, 45-point k-mesh for the optics, 305 bands, k·p interpolation between the k-points, spin-polarised): 3.9 min on 16 vCPUs (Intel Xeon).", "r²SCAN+U single point with independent-particle optics (36 atoms, 90 k-points, 1 k-point for the optics, 66 empty bands, spin-polarised): 7.8 min on 16 vCPUs (Intel Xeon).", "Together these used 5.0 vCPU-hours."]}}